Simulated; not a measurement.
{"formula": "BaIr2Ge2", "space_group": "I4/mmm", "property": "plasma frequency and Fermi velocity", "method": {"name": "r²SCAN", "program": "The DFT code and BoltzTraP2 26.3.1", "known_error": "In our tests on 28 metals, its plasma frequencies missed the measured ones by 13% in the median and were mostly too high, most of all in the magnets Fe and FeSn, at 1.7 and 2.6 times the measured."}, "notes": ["BoltzTraP2 interpolated the bands from 525 irreducible k-points. The sums over the Fermi surface are at 300 K, without spin–orbit coupling. The plasma frequency is Drude's, unscreened. All electrons are taken to have one mean free path λ, which isn't calculated. Correlations that make electrons heavier are left out."], "values": {"plasma_frequency_eV": 3.06, "rms_fermi_velocity_1e5_m_per_s": 6.17, "resistivity_times_mean_free_path_1e-16_ohm_m2": 33.4, "lowest_plasma_frequency_eV": 2.6, "highest_plasma_frequency_eV": 3.81, "resistivity_times_mean_free_path_along_best_axis_1e-16_ohm_m2": 24.1, "resistivity_times_mean_free_path_along_worst_axis_1e-16_ohm_m2": 41.3}, "structure": {"cell": {"a": 4.192, "c": 12.153}, "sites": [["Ba", "2a", 0, 0, 0], ["Ir", "4d", 0, 0.5, 0.25], ["Ge", "4e", 0, 0, 0.3541]], "relaxed_in": "r²SCAN", "starting_structure": "a calculated one from the Open Quantum Materials Database"}, "ground_state": {"method": "r²SCAN", "program": "dft", "energy_above_hull_meV_per_atom": 0, "magnetic_order": "none"}, "notes_on_the_results": {"notes": ["The plasma frequency is 2.60 eV in the ab plane and 3.81 along c, with a root mean square of 3.06. On their own k-mesh, these sums have 0.20 states per eV and atom at the Fermi level.", "The resistivity times λ is 41.3 × 10⁻¹⁶ Ω m² in the ab plane and 24.1 along c, with a harmonic mean of 33.4."]}, "run_times": {"this_property": ["r²SCAN single point with band energies, 4 runs (5 atoms, 400 k-points): from 17 s (bands at 87 k-points) to 28 s (bands at 320 k-points) on 4 vCPUs (AMD EPYC), summing to 90 s.", "r²SCAN single point with band energies (5 atoms, 400 k-points, bands at 525 k-points): 9 s on 16 vCPUs (AMD EPYC).", "BoltzTraP2, band interpolation and Boltzmann transport, 3 runs (5 atoms, 5 bands): from 5 s (180 irreducible k-points) to 6 s (525 irreducible k-points) on 4 vCPUs (AMD EPYC), summing to 17 s.", "Together these used 9.5 vCPU-minutes."]}}